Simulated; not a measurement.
{"property": "capture of carriers at a defect's level", "host": "wurtzite ZnO", "formula": "ZnO", "space_group": "P6_3mc", "defect": "Ag on a site of Zn next to Sn on a site of Zn", "symbol": "Ag_Zn–Sn_Zn", "level": "(+2/+1)", "series": ["Capture at the levels of Ag_Zn–Sn_Zn in wurtzite ZnO", "Capture at the (+2/+1) level of Ag_Zn in wurtzite ZnO, alone and with a neighbouring defect", "Capture at the (+2/+1) level of Sn_Zn in wurtzite ZnO, alone and with a neighbouring defect"], "method": "Every value is calculated by DFT, and not measured, in our plane-wave PAW DFT code. Each is under its method's name: the screened hybrid HSE06; DD-r²SCAN, which is r²SCAN with a share of 1/ε∞ = 0.229 of unscreened exact exchange; the middle-range hybrid HISS; or plain r²SCAN, whose gap is too narrow. The cell has 140 sites, on r²SCAN's lattice, with one mean-value k-point and smooth cutoffs centred on 510 eV (HSE06 and HISS) and 540 eV (DD-r²SCAN and r²SCAN). Each charge's start came from a search of many sites, shapes and spins in r²SCAN and HSE06, on an earlier build. HSE06 relaxed those starts. To find two states that a downhill path joins, one charge's structure is then given the other charge and relaxed. Each method relaxed both states at those spins, and followed each along the line through the minima, with closed shells kept unpolarised. Lower electronic states were searched for at both minima's structures, and not at the other points. The points take a looser SCF tolerance than the default, which moved a test's energy by under 0.2 meV. Where the carrier leaves its orbital on the defect, the difference of the two curves is extended as a straight line. Levels have Kumagai and Oba's correction (Phys. Rev. B 89, 195205), and count from that method's own band edges. The ions beyond the cell are added, as a second vibration that a point charge displaces, to the relaxation energies, Huang–Rhys factors, light, barriers and cross-sections. Cross-sections follow Alkauskas, Yan and Van de Walle (Phys. Rev. B 90, 075202), on each method's anharmonic curves. All take HSE06's electron–phonon coupling with the bands within 26 meV of the edge, uncorrected for the cell's charge, and a point charge's Sommerfeld factor at HSE06's harmonic mean mass. That analysis is by our own code. There is no spin–orbit coupling, dispersion term, vibrational entropy or narrowing of the gap by vibrations.", "lab_check": {"result": "This kind missed most of the marks that were set before it was compared with measurements. Only its levels passed. The figures are HSE06's, mostly for Si, Ge and GaN, and no gate oxide or silicon nitride was checked.", "levels": "Passed in HSE06 and DD-r²SCAN, and missed in the other two. 55 of 57 were found, and missed by 0.13 eV on average (10% of the gap), and by up to 0.67. DD-r²SCAN's missed by 0.13, HISS's by 0.18 and r²SCAN's by 0.28. Differences within a host missed by 0.14 eV, which is 90% of their mean size, though those over 0.2 eV had the right sign in 93% of pairs. The only three in oxides (Ga₂O₃ and ZnO) were all about 0.4 eV too shallow (34 to 71% of their depth). HSE06's gaps of GaN and AlN are 8% too narrow, and the other hybrids' 5 to 16% too wide. Oxides' gaps may be further off.", "relaxation_energies": "Missed. 20 were too large by 0.17 eV on average (53% of the measured mean), as an offset and not a factor, and the other hybrids' were larger still. In GaN about 0.07 eV of that comes from how the measured ones are defined. Changes within a host were good to 28%, and those over 0.1 eV had the right sign in 96% of pairs. Ten phonon energies were 37% too low, largely as they leave out the ions beyond the cell.", "light": "Missed. All 16 energies were too low, by 0.45 eV on average (17%; DD-r²SCAN's missed by 12% and HISS's by 11%) and by up to 1.3 in ZnO, though changes over 0.2 eV within a host all had the right sign. Ten widths in GaN were within 11% on average, but their order was unreliable.", "cross_sections": "Missed badly. 30 of 44 got a value. The 16 that release under three times their relaxation energy were off by a median factor of 10, and by up to 10⁵. The other 14 were off by a median factor of about 6,000, and by up to 10¹⁰ or more, nearly all too low, as were all 7 at attractive centres.", "barriers": "Missed. The cross-sections' own had a value for only 11, which missed by 0.02 eV on average, or as much as their size. Of the 16 classical barriers on the curves, 8 were under 0.1 eV, and the rest were 0.12 to 2.3 eV. So a high barrier or a small cross-section here doesn't show that the real capture is slow."}, "known_error": "A random sample, of 69 levels of 25 defects, was repeated in HSE06 in a cell about twice as large, at one k-point. In gaps over 2 eV the levels moved by 0.3% of the gap on average, the relaxation energies by 1.5% of their mean and the barriers by 5% of theirs. In narrower gaps those were 1.3%, 7% and 27%, the last mostly in a few cases. Cross-sections typically moved under twofold, but at worst by over 10⁵ (in Ge). By the later, fuller set of those repeats, about one in nine distances between the minima, and one in seven Huang–Rhys factors, moved by 10% or more. Searching 26 crossings in all coordinates changed their barriers by about 20% of their mean, and lowered 5 by over 0.1 eV. In a small cell, VASP's HSE06 repeated 172 sums of the two relaxation energies to 0.3% of their mean in the wider gaps, and to 0.5% in the narrower. In one more it ended in another electronic state, and was 55% higher. A barrier that rests on an extended curve is rough. Searching 61 defects again, with three times the random moves, found a lower state at 7 of their 183 stable charges (4%).", "definitions": "Q is the mass-weighted distance along the straight line from the higher charge's minimum (x = 0) to the lower's (x = 1). A charge's relaxation energy is its energy at the other's structure above its own minimum. Its phonon energy is from the cell's curvature along Q about that minimum, and its Huang–Rhys factor counts the phonons in its relaxation. A barrier on the curves is the least classical energy at which the two states meet, with the carrier at its band's edge. Tunnelling or a crossing off the line can make a real activation energy far lower, and a repulsive centre's field adds to it. Marcus's is (released − λ)²/4λ, for the mean relaxation energy λ, where the two are within twofold. A capture is inverted if it releases more than the final charge's relaxation energy. Light's energies are vertical ones, between the level and that band's edge. They're given where they lie in the gap and both charges keep the carrier on the defect, and don't show that it glows. A width is at half height, for a Gaussian. It takes one vibration along the line for all those in the cell, and so is narrower than they would give wherever soft and stiff ones both take part. A cross-section is for direct capture by many phonons alone, into one final structure, and is the coefficient over √(3kT/m), with the density-of-states mass. It leaves out capture through excited or hydrogen-like states, other vibrations, Auger capture and light, so a real one can be far larger. The carrier is taken to be in its band, though many oxides trap holes by themselves. A host's atom between the sites, with an empty site beside it, has sometimes just swung aside by about 1 Å, with its bonds whole. A small v is a vacancy.", "notes_with_values_in_HSE06_unless_they_name_another_method": ["Some of these results are doubtful; see the notes after them."], "band_gap_eV": {"HSE06": 2.54, "DD-r²SCAN": 3.35, "HISS": 3.46, "r²SCAN": 1.26}, "level_above_valence_band_eV": {"HSE06": 0.42, "DD-r²SCAN": 0.78, "HISS": 0.74, "r²SCAN": -0.19}, "distance_between_the_minima_u½Å": {"HSE06": 4.43, "DD-r²SCAN": 4.09, "HISS": 3.63, "r²SCAN": 4.81}, "longest_move_of_an_atom_Å": {"HSE06": 0.33, "DD-r²SCAN": 0.31, "HISS": 0.31, "r²SCAN": 0.36}, "part_of_each_relaxation_energy_from_ions_beyond_the_cell_eV": 0.21, "states": [{"charge": 2, "net_spin_μB": 1, "structure_in_HSE06": "One Sn lies on a 4-fold site of Zn, with 5 O at 1.96 to 2.15 Å. One Ag lies 0.39 Å from a 4-fold site of Zn, with 4 O at 2.03 to 2.51 Å. Those two atoms are 3.24 Å apart. Of the host's other atoms, these have drawn apart: O–Zn from 1.98 to 3.28 Å.", "relaxation_is_a_rough_one_from_an_extended_curve_in": "r²SCAN", "relaxation_energy_eV": {"HSE06": 0.76, "DD-r²SCAN": 0.79, "HISS": 0.88, "r²SCAN": 0.51}, "phonon_energy_meV": {"HSE06": 17, "DD-r²SCAN": 18, "HISS": 22, "r²SCAN": 12}, "Huang_Rhys_factor": {"HSE06": 36.0, "DD-r²SCAN": 35.0, "HISS": 33.0, "r²SCAN": 28.0}}, {"charge": 1, "net_spin_μB": 0, "structure_in_HSE06": "One Sn lies 0.31 Å from a 4-fold site of Zn, with 5 O at 1.95 to 2.10 Å. One Ag lies 0.30 Å from a 4-fold site of Zn, with 4 O at 2.19 to 2.52 Å. Those two atoms are 3.28 Å apart. Of the host's other atoms, these have drawn apart: O–Zn from 1.98 to 3.16 Å.", "relaxation_energy_eV": {"HSE06": 0.83, "DD-r²SCAN": 0.87, "HISS": 0.97, "r²SCAN": 0.57}, "phonon_energy_meV": {"HSE06": 17, "DD-r²SCAN": 19, "HISS": 22, "r²SCAN": 13}, "Huang_Rhys_factor": {"HSE06": 39.0, "DD-r²SCAN": 38.0, "HISS": 38.0, "r²SCAN": 31.0}}], "electron_capture": {"reaction": "Ag_Zn–Sn_Zn(+2) + e⁻ → Ag_Zn–Sn_Zn(+1)", "centre": "attractive", "energy_released_eV": {"HSE06": 2.12, "DD-r²SCAN": 2.57, "HISS": 2.72, "r²SCAN": 1.45}, "Marcus's_barrier_eV": {"HSE06": 0.56, "DD-r²SCAN": 0.92, "HISS": 0.87, "r²SCAN": 0.38}, "emitted_light_eV": {"HSE06": 1.3, "DD-r²SCAN": 1.7, "HISS": 1.75, "r²SCAN": 0.88}, "its_width_at_0_K_eV": {"HSE06": 0.36, "DD-r²SCAN": 0.38, "HISS": 0.41, "r²SCAN": 0.31}, "doubts_on_the_cross_section": "An attractive centre often captures much faster through its hydrogen-like states.", "direct_multiphonon_cross_section_at_300_K_cm²": {"HSE06": 2.5e-20, "DD-r²SCAN": 7.9e-24, "HISS": 4.1e-23, "r²SCAN": 1.3e-17}, "its_range_among_the_hybrids_in_decades": 3.5, "in_HSE06": {"coupling_eV_per_u½Å": 0.021, "coupling_taken_at": "Ag_Zn–Sn_Zn(+1)", "Sommerfeld_factor_at_300_K": 18.0, "coefficient_at_300_K_cm³_per_s": 5.8e-13, "cross_section_cm²": {"150 K": 2.3e-21, "450 K": 2.3e-19}, "its_activation_energy_near_300_K_eV": 0.13}}, "hole_capture": {"reaction": "Ag_Zn–Sn_Zn(+1) + h⁺ → Ag_Zn–Sn_Zn(+2)", "centre": "repulsive", "energy_released_eV": {"HSE06": 0.42, "DD-r²SCAN": 0.78, "HISS": 0.74, "r²SCAN": -0.19}, "barrier_on_the_curves_eV": {"HSE06": 0.05, "DD-r²SCAN": 0.0, "HISS": 0.01}, "Marcus's_barrier_eV": {"HSE06": 0.04, "DD-r²SCAN": 0.0, "HISS": 0.01, "r²SCAN": 0.25}, "absorbed_light_that_frees_the_carrier_eV": {"HSE06": 1.25, "DD-r²SCAN": 1.65, "HISS": 1.72, "r²SCAN": 0.38}, "direct_multiphonon_cross_section_at_300_K_cm²": {"HSE06": 1.1e-17, "DD-r²SCAN": 6.3e-17, "HISS": 3.4e-17, "r²SCAN": 1e-21}, "its_range_among_the_hybrids_in_decades": 0.8, "in_HSE06": {"coupling_eV_per_u½Å": 0.026, "coupling_taken_at": "Ag_Zn–Sn_Zn(+2)", "Sommerfeld_factor_at_300_K": 0.0015, "coefficient_at_300_K_cm³_per_s": 9.4e-11, "cross_section_cm²": {"150 K": 8.2e-19, "450 K": 3.3e-17}, "its_activation_energy_near_300_K_eV": 0.08}}, "agreement_between_methods": {"the_level_lies": {"in the gap's lower half": "HSE06, DD-r²SCAN and HISS", "outside the gap": "r²SCAN"}, "the_lower_barrier_on_the_curves_is": {"the hole's": "HSE06, DD-r²SCAN, HISS and r²SCAN"}, "the_electron's_capture_is": {"inverted": "HSE06, DD-r²SCAN, HISS and r²SCAN"}, "the_hole's_capture_is": {"not inverted": "HSE06, DD-r²SCAN, HISS and r²SCAN"}, "range_of_λ_among_the_hybrids_as_percent_of_its_mean": 16}, "atoms_in_HSE06": {"orbital_that_takes_the_carrier": "By Löwdin's projections at x = 0.5 and one k-point, which can make like atoms differ, it has 38% on Ag1 (mostly d), 24% on O7 (mostly p), 19% on O4 (mostly p) and 5% on O6 (mostly p), and 2% on the half of the atoms that is furthest from the defect.", "bonds_and_near_distances_that_change_most_Å_from_+2_to_+1": ["O4–O7 3.40 → 3.84", "O6–Ag1 2.081 → 2.278", "O4–Ag1 2.033 → 2.191", "Zn1–O4 2.001 → 1.911", "O7–Zn4 1.980 → 1.909", "Zn3–O7 1.980 → 1.922", "Zn2–O6 1.990 → 1.936"], "columns": "atom | place at x = 0, in Å from the defect's middle | move to x = 1, in Å | moments at x = 0 and 1, in μB | Bader charges likewise", "nearest_atoms": ["Sn1 | 0.72 0.58 1.33 | 0.01 -0.03 -0.06 | 0.00 0.00 | 2.48 2.48", "Ag1 | -0.72 -0.58 -1.33 | -0.30 0.07 0.03 | 0.43 0.00 | 0.91 0.57", "O1 | -0.94 -0.44 1.16 | -0.01 0.00 0.06 | 0.01 0.00 | -1.29 -1.30", "O2 | 0.69 2.55 1.10 | 0.00 -0.02 -0.02 | 0.00 0.00 | -1.30 -1.31", "O3 | 2.40 -0.46 1.05 | 0.03 -0.03 0.01 | 0.00 0.00 | -1.30 -1.31", "O4 | -1.03 -2.53 -1.80 | 0.12 -0.11 0.01 | 0.18 0.00 | -1.17 -1.27", "O5 | 0.73 0.55 3.38 | 0.02 -0.01 -0.03 | 0.00 0.00 | -1.30 -1.31", "O6 | 0.84 0.70 -0.81 | 0.05 -0.06 -0.01 | 0.08 0.00 | -1.25 -1.29", "O7 | -2.54 0.51 -1.70 | -0.26 0.19 -0.06 | 0.21 0.00 | -1.17 -1.27", "Zn1 | 0.67 -3.27 -1.05 | 0.05 -0.01 0.01 | 0.01 0.00 | 1.31 1.31", "Zn2 | 2.45 -0.45 -1.02 | 0.00 -0.03 -0.02 | 0.01 0.00 | 1.31 1.31", "Zn3 | -4.15 -0.43 -1.04 | -0.05 0.02 0.00 | 0.01 0.00 | 1.32 1.31", "Zn4 | -2.52 2.38 -1.03 | -0.05 0.07 0.00 | 0.01 0.00 | 1.32 1.31"]}, "curves_in_HSE06": {"columns": "x | Q in u½Å | the cell's energy in eV above its own minimum, of Ag_Zn–Sn_Zn(+2) | of Ag_Zn–Sn_Zn(+1). Brackets mark a point that the curve leaves out, as one charge's electrons are changing their state there or before it, and a dash one that wasn't obtained.", "points": ["-1.81 | -8.03 | 2.609 | (4.501)", "-1.36 | -6.03 | 1.415 | 3.123", "-0.92 | -4.06 | 0.617 | 2.077", "-0.47 | -2.09 | 0.156 | 1.266", "0.00 | 0.00 | 0.000 | 0.617", "0.25 | 1.11 | 0.039 | 0.357", "0.50 | 2.22 | 0.152 | 0.162", "0.75 | 3.32 | 0.328 | 0.041", "1.00 | 4.43 | 0.550 | 0.000", "1.46 | 6.47 | (0.989) | 0.144", "1.94 | 8.60 | – | 0.594", "2.46 | 10.88 | – | 1.386", "3.02 | 13.38 | – | 2.587"]}, "repeats": {"HSE06_in_72_sites_at_one_k_point": {"note": "A relaxation energy is a rough one, from an extended curve.", "level_above_valence_band_eV": 0.33, "distance_u½Å": 4.15, "relaxation_energies_eV": [0.77, 0.83], "barriers_eV": {"electron": 0.85, "hole": 0.07}}}, "host_crystal": {"primitive_cell_Å": ["3.2354 0.0000 0.0000", "-1.6177 2.8020 0.0000", "0.0000 0.0000 5.2115"], "supercell_matrix": [[2, 4, -1], [1, -3, -1], [-4, -3, -1]], "nearest_image_Å": 12.4, "means_over_directions_in_r²SCAN": {"optical_permittivity": 4.36, "static_permittivity": 9.08, "mean_longitudinal_optical_phonon_meV": 70}, "masses_of_one_band_and_valley_in_HSE06": {"electron": {"density_of_states": 0.25, "harmonic_mean": 0.25}, "hole": {"density_of_states": 1.7, "harmonic_mean": 0.7}}}, "notes_on_the_results": {"notes_with_values_in_HSE06_unless_they_name_another_method": ["In r²SCAN the level lies outside the gap, so one of the two charges would give up its carrier to a band."]}, "run_times": ["HSE06 relaxation and search for lower electronic states in our DFT code, 3 runs (140 atoms): 20 to 27 s each on one H100.", "HSE06 in our DFT code: both charges' relaxations, the points of both curves, and the searches for lower electronic states, 2 runs (72 to 140 atoms): 122 to 169 s each on one H100.", "HSE06 relaxation of the perfect supercell, and band edges in the primitive cell, in our DFT code, 2 runs (72 to 140 atoms): 13 to 16 s each on one H200.", "HSE06 electron–phonon couplings with the band edges in our DFT code (140 atoms): 102 s on one H100.", "DD-r²SCAN in our DFT code: both charges' relaxations, the points of both curves, and the searches for lower electronic states (140 atoms): 211 s on one H100.", "DD-r²SCAN relaxation of the perfect supercell, and band edges in the primitive cell, in our DFT code (140 atoms): 17 s on one H200.", "HISS in our DFT code: both charges' relaxations, the points of both curves, and the searches for lower electronic states (140 atoms): 234 s on one H100.", "HISS relaxation of the perfect supercell, and band edges in the primitive cell, in our DFT code (140 atoms): 26 s on one H200.", "r²SCAN in our DFT code: both charges' relaxations, the points of both curves, and the searches for lower electronic states (140 atoms): 735 s on 32 vCPUs (Intel Xeon 6975P-C).", "r²SCAN relaxation of the perfect supercell, and band edges in the primitive cell, in our DFT code (140 atoms): 12 s on 32 vCPUs (AMD EPYC)."]}